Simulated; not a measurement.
{"formula": "RbKAgF6", "space_group": "Cm", "property": "band gap", "method": {"name": "HSE06, without phonons or spin–orbit coupling", "program": "dft", "known_error": "We have no test on such magnets, and in our tests on 44 magnetic insulators of 3d metals HSE06 missed the measured gap by 0.7 eV on average."}, "notes": ["Whether the gap is direct is judged in the zone of the magnetic cell, which is twice as large as the crystal's primitive cell and folds its bands.", "The remaining notes are on the crystal's structure and ground state.", "r²SCAN can choose the wrong magnetic order, or give one to a crystal that really has none."], "values": {"band_gap_eV": 2.14, "gap_type": "direct", "least_direct_gap_eV": 2.14, "sizes_of_the_largest_moments_within_atomic_spheres_μB": {"Ag": 0.38, "F": 0.24}}, "structure": {"cell": {"a": 10.416, "b": 5.764, "c": 4.718, "beta": 90.13}, "sites": [["Rb", "2a", 0, 0, 0], ["K", "2a", 0.3441, 0, 0.5614], ["Ag", "2a", 0.6709, 0, 0.2842], ["F", "2a", 0.4946, 0, 0.0638], ["F", "2a", 0.844, 0, 0.5115], ["F", "4b", 0.0966, 0.259, 0.5138], ["F", "4b", 0.2466, 0.2573, 0.0585]], "relaxed_in": "r²SCAN", "starting_structure": "a calculated one from the Alexandria database"}, "ground_state": {"method": "r²SCAN", "program": "dft", "energy_above_hull_meV_per_atom": 4, "band_gap_eV": 0.66, "magnetic_order": "antiferromagnetic"}, "run_times": {"this_property": ["HSE06 single point with band energies (18 atoms, 30 k-points, bands at 6 k-points, spin-polarised): 56 s on 16 vCPUs (Intel Xeon)."]}}